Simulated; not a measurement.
{"step": "N(CH3)2* → CH3NCH2* + H*", "face": "Al₃Ti(110)", "about": "Part of a network of reactions for the thermal atomic layer deposition of Al3Ti on itself. The slab was cut from the crystal at rev-vdW-DF2's lattice (a = 3.833, c = 8.610 Å), and is 8.1 Å thick, with its lowest 57% of atoms held and Al outermost. In rev-vdW-DF2 it had the lowest surface energy of 23 endings of 9 low-index faces that aren't polar, each in its smallest cell, at chemical potentials midway between those of the film's equilibria with its two neighbouring solids. In rev-vdW-DF2's tests of this slab with Cl, CO and an adatom, a finer k-mesh than the energies' moved an energy of adsorption by up to 0.03 eV (1.9%), a wider cell (where the site was the same) by 0.007 eV (0.5%), and more held layers by 0.07 eV (4.5%), where the percentages are of those energies' mean size.", "method": "Plane-wave PAW DFT in our DFT code. rev-vdW-DF2 made the structures and vibrations, from starts that learned potentials proposed, and r²SCAN+rVV10, optB88-vdW and RPBE are single points on those structures. optB88-vdW is close kin to rev-vdW-DF2, so their agreement shows little, and RPBE has no dispersion, so it binds large fragments too weakly. A star marks what is adsorbed. Each fragment is alone in its cell on a clean face, where a film that grows is crowded and rough. Energies are electronic, with no zero-point energy unless they say so. The slab is Al66Ti18, with its lowest 48 atoms held, in a cell of 1.40 nm² by 25 Å, with a dipole correction. Its k-mesh is 2×2 shifted for structures and 3×3 shifted for energies, which are extrapolated from a Gaussian smearing of 0.2 eV. Each energy had a search for lower electronic states. rev-vdW-DF2's also tested for a magnet, and the other methods have spin only where it found one. Wavenumbers are with the slab held still, so by the reduced mass the stretch of a bond to one of its atoms is too low, by up to about half where that atom is much the lighter. Reactants and products are each at their lowest found, and apart, from runs that aren't among those timed here. Atoms count as bonded within 1.22 times the sum of their covalent radii plus 0.1 Å, and hollows of different stacking aren't told apart.", "search": "The learned potential PET-MAD began 18 scans and 40 guesses with the bonds half made, and refined the lowest, which it also tried at 24 other places. Another learned potential climbed from 32 copies of the lowest tops. DFT tried 1 of the lowest paths, and a lower one may exist. Moves between sites and conformers are taken to be faster than the step. One calculator jumped between all these structures, which is the likely cause of any warning on its trajectory's energy.", "known_errors": ["Against 15 barriers of small molecules on Ru, Rh, Ir and NiAl, derived from measurements (three are those of functionals that match molecular beams, one of them RPBE), the mean absolute error was 0.41 eV (46% of the mean size) in rev-vdW-DF2, 0.50 (55%) in r²SCAN+rVV10, 0.35 (39%) in optB88-vdW and 0.16 (18%) in RPBE. On average rev-vdW-DF2 put the 7 from the gas 0.56 eV (77%) too low, the 5 splittings on the surface 0.29 eV (31%) too low and the 3 recombinations 0.28 eV (22%) too high. In rev-vdW-DF2, 29 differences between them of over 0.2 eV (0.87 on average) were 58% off, and 86% had the right sign. So rev-vdW-DF2 missed our pass mark (0.2 eV and 25%, with differences under 50% off and 85% right in sign). RPBE met it. Trends between faces are barely tested. No measured case had a halogen, a precursor or a large ligand, or was on Mo or a silicide.", "A random 162 steps were searched again on PET-MAD alone, about three times as hard and from another seed. In rev-vdW-DF2 its top was over 0.1 eV lower (about 14% of a typical barrier) in 24, and that much higher in 11. Only 10 of the lower ones were converged saddles that lead to the products, and those were at most 0.5 eV lower.", "As a test of the program alone, VASP made r²SCAN+rVV10 single points on the same structures for 1099 steps of smaller fragments without spin. Its barriers differed from our DFT code's by a mean 0.004 eV (0.6% of their mean size), and by at most 0.03."], "outcome": "The top is a saddle that was converged on DFT's forces, with a negative curvature along its mode. DFT relaxations from its two sides gave the structures before and after it. Those could stop at 0.05 eV/Å, so either may be a shelf and no true minimum.", "top_above_the_reactants_eV": {"rev-vdW-DF2": 1.24, "r²SCAN+rVV10": 1.33, "optB88-vdW": 1.31, "RPBE": 1.48, "range": "0.24 eV, 18% of their mean size (0.09 eV without RPBE)"}, "reaction_energy_eV": {"rev-vdW-DF2": 0.84, "r²SCAN+rVV10": 0.94, "optB88-vdW": 0.82, "RPBE": 1.16, "range": "0.34 eV, 36% of their mean size (0.12 eV without RPBE)", "signs": "agree"}, "rates": {"about": "By transition-state theory, at kT/h over the highest in free energy of the top and the two sides, with no tunnelling, diffusion or count of equivalent paths. Where two fragments meet, a constant is per site, and is to be multiplied by both coverages. The adsorbate's atoms vibrate harmonically on a rigid slab, with imaginary modes and those under 50 cm⁻¹ raised to that, which understates the entropy of what is loosely bound.", "°C": [200, 300, 400], "forward": {"rev-vdW-DF2_zero_point_change_to_the_top_eV": -0.19, "rev-vdW-DF2_prefactor_over_the_top_at_300_°C_per_s": "4.1e+12", "log10_rate_constant_per_s": {"rev-vdW-DF2": [1.3, 3.4, 4.8], "r²SCAN+rVV10": [0.4, 2.6, 4.1], "optB88-vdW": [0.6, 2.8, 4.3], "RPBE": [-1.1, 1.3, 3.1], "range": [2.4, 2.1, 1.7], "range_without_RPBE": [0.9, 0.8, 0.7]}}, "backward": {"rev-vdW-DF2_zero_point_change_to_the_top_eV": -0.04, "rev-vdW-DF2_prefactor_over_the_top_at_300_°C_per_s": "1.7e+13", "log10_rate_constant_per_s": {"rev-vdW-DF2": [9.2, 10.0, 10.5], "r²SCAN+rVV10": [9.3, 10.0, 10.6], "optB88-vdW": [8.3, 9.2, 9.9], "RPBE": [10.1, 10.7, 11.2], "range": [1.8, 1.5, 1.3], "range_without_RPBE": [1.0, 0.8, 0.7]}}}, "in_rev-vdW-DF2": {"apart": {"N(CH3)2*": "N to 2 Al", "CH3NCH2*": "C to 1 Al; N to 1 Al and 1 Ti", "H*": "H to 2 Al and 1 Ti"}, "along_the_path": {"before": {"eV_against_the_top_on_the_structures_mesh": -1.26, "parting_C1–H2_Å": 1.1, "bonded": "N to 2 Al"}, "top": {"eV_against_the_top_on_the_structures_mesh": 0.0, "parting_C1–H2_Å": 1.6, "bonded": "C to 1 Ti; H to 1 Ti; N to 2 Al"}, "after": {"eV_against_the_top_on_the_structures_mesh": -0.4, "parting_C1–H2_Å": 2.31, "bonded": "C to 1 Al and 1 Ti; H to 2 Al and 1 Ti; N to 2 Al"}}, "at_the_top": {"bonds_to_the_slab_Å": {"C1–Ti(s)": [2.57], "H2–Ti(s)": [1.82], "N5–Al(s)": [1.96, 1.96]}, "own_bonds_Å": {"C1–H3": 1.11, "C1–H4": 1.1, "C1–N5": 1.48, "N5–C6": 1.48, "C6–H7": 1.1, "C6–H8": 1.1, "C6–H9": 1.1}, "bader_charge_e": -1.79, "bader_charges_e": {"C1": 0.02, "H2": -0.57, "H3": -0.01, "H4": -0.0, "N5": -1.55, "C6": 0.3, "H7": 0.01, "H8": 0.01, "H9": 0.01}, "work_function_eV": {"clean": 4.3, "with_it": 3.96}, "d_band_centre_of_the_bonded_atoms_when_clean_eV": 1.23, "largest_move_of_a_slab_atom_Å": 0.28, "wavenumbers_cm-1": "998i 131 139 191 238 244 324 420 459 505 725 872 1044 1062 1089 1149 1168 1388 1415 1430 1447 1567 2871 2912 2930 2975 2997", "structure_Å": "C1 0.00 0.00 1.32; H2 1.10 0.25 0.19; H3 0.80 0.36 1.99; H4 -0.94 0.46 1.66; N5 -0.07 -1.48 1.31; C6 -0.12 -2.11 2.65; H7 -1.00 -1.77 3.20; H8 -0.17 -3.21 2.53; H9 0.79 -1.86 3.23; Ti(s) -0.06 0.56 -1.18; Al(s) -1.51 -1.77 0.01; Al(s) 1.37 -1.89 0.05"}}, "run_times": ["a search for a fragment's poses with the learned potential PET-MAD (93 atoms): 842 s on 16 vCPUs (AMD EPYC).", "a search for a step's saddles with the learned potential PET-MAD (93 atoms): 1,397 s on 16 vCPUs (Intel Xeon).", "rev-vdW-DF2 search for a saddle and its ends in our DFT code, with the learned potential PET-MAD choosing the steps (93 atoms): 336 s on 16 vCPUs (AMD EPYC).", "rev-vdW-DF2 relaxation of a slab in our DFT code (84 atoms): 22 s on 16 vCPUs (AMD EPYC).", "rev-vdW-DF2 single point on a slab in our DFT code, with a search for lower electronic states, 3 runs (84 to 93 atoms): 16 to 228 s each on 16 vCPUs (AMD EPYC).", "r²SCAN+rVV10 single point on a slab in our DFT code, with a search for lower electronic states, 2 runs (84 to 93 atoms): 87 to 126 s each on 16 vCPUs (AMD EPYC).", "optB88-vdW single point on a slab in our DFT code, with a search for lower electronic states, 2 runs (84 to 93 atoms): 23 to 39 s each on 16 vCPUs (AMD EPYC).", "RPBE single point on a slab in our DFT code, with a search for lower electronic states, 2 runs (84 to 93 atoms): 21 to 32 s each on 16 vCPUs (AMD EPYC).", "searches for saddles and their ends with a learned potential, and not DFT (93 atoms): 10 s on one shared H100.", "rev-vdW-DF2 force constants of an adsorbate by finite differences in our DFT code, 2 runs (93 atoms): 342 to 361 s each on 16 vCPUs (AMD EPYC)."]}